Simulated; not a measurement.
{"formula": "AgGaO2", "space_group": "R-3m", "property": "relaxed structure and ground state", "method": {"name": "r²SCAN+rVV10", "program": "dft", "in_general": "The crystal is relaxed with density functional theory in a plane-wave PAW code, using r²SCAN+rVV10, with spin. That is r²SCAN, a meta-GGA functional, with the nonlocal rVV10 term for dispersion forces. DFT starts from a learned potential's guess (PET-MAD or PET-OMat) where that lies near the starting structure, and from the starting structure too where the guess goes far. A few collinear magnetic orders are tried wherever a moment survives, and the relaxation keeps the starting symmetry unless such an order lowers it. All this is at 0 K, for perfectly ordered crystals, without zero-point energy, spin–orbit coupling or a Hubbard U."}, "structure": {"cell": {"a": 2.971, "c": 18.587}, "sites": [["Ag", "3a", 0, 0, 0], ["Ga", "3b", 0, 0, 0.5], ["O", "6c", 0, 0, 0.1127]], "relaxed_in": "r²SCAN+rVV10", "starting_structure": "a calculated one from the Open Quantum Materials Database", "before_relaxation": {"space_group": "R-3m", "cell": {"a": 2.991, "c": 18.741}, "sites": [["Ag", "3a", 0, 0, 0], ["Ga", "3b", 0, 0, 0.5], ["O", "6c", 0, 0, 0.1125]]}}, "values": {"volume_Å3_per_atom": 11.84, "density_g_per_cm3": 7.35, "formation_energy_eV_per_atom": -1.469, "cohesive_energy_eV_per_atom": 4.44, "band_gap_eV": 1.1, "least_direct_gap_eV": 2.34, "magnetic_order": "none"}, "notes_on_the_results": {"notes": ["Relaxed AgGaO₂: space group R-3m, 4 atoms in the primitive cell, 11.84 Å³ per atom, 7.35 g/cm³", "Neighbours: Ag has 2 O at 2.09 Å (180° apart) and 6 Ag at 2.97 Å. Ga has 6 O at 1.99 Å [GaO₆ octahedron, angles 83 to 97°]. O has 3 Ga at 1.99 Å and 1 Ag at 2.09 Å. The shortest Ga–Ga distance is 2.97 Å and Ag–Ga 3.54 Å.", "Formation energy: −1.469 eV per atom, from fcc Ag (space group Fm-3m), α-Ga (space group Cmce) and O₂ molecules.", "Magnetism: no moments. No lower state came from starting with parallel or opposed spins.", "Band gap (r²SCAN+rVV10): 1.10 eV, indirect, from the zone-boundary point k = (0, 0.5, 1) to Γ. The least direct gap is 2.34 eV, at Γ. Here k is in the reciprocal axes of the conventional cell."]}, "run_times": {"this_calculation": ["r²SCAN+rVV10 single point, 5 runs: from 2 s (4 atoms, 196 k-points, light settings) to 7 s (4 atoms, 200 k-points, light settings) on 4 vCPUs, summing to 25 s.", "r²SCAN+rVV10 relaxation (4 atoms, 256 k-points, 5 steps): 4 s on 4 vCPUs (Intel Xeon 6975P-C).", "r²SCAN+rVV10 single point with band energies, 2 runs (4 atoms, 256 k-points): 3 s (bands at 21 k-points) and 6 s (bands at 150 k-points) on 4 vCPUs (AMD EPYC).", "Together these used 2.5 vCPU-minutes."]}}